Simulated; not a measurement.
{"formula": "CrNi4Pt7", "space_group": "P-1", "property": "plasma frequency and Fermi velocity", "method": {"name": "r²SCAN", "program": "The DFT code and BoltzTraP2 26.3.1", "known_error": "In our tests on 28 metals, its plasma frequencies missed the measured ones by 13% in the median and were mostly too high, most of all in the magnets Fe and FeSn, at 1.7 and 2.6 times the measured."}, "notes": ["The sums over the Fermi surface are at 300 K, without spin–orbit coupling. The plasma frequency is Drude's, unscreened. All electrons are taken to have one mean free path λ, which isn't calculated. Correlations that make electrons heavier are left out.", "These are the figures of the magnetic order that is given, and can change much with that order.", "The remaining notes are on the crystal's structure and ground state.", "r²SCAN puts the magnetic metals Cr, Fe and Co too low in energy beside many of their compounds, so one that has been made can seem unstable, most of all where that element is among its competing phases.", "r²SCAN can give a metal moments that are too large, or that the real one lacks, and can choose the wrong order."], "caution": "Some of these results are doubtful; see the notes after them.", "values": {"plasma_frequency_eV": 3.85, "rms_fermi_velocity_1e5_m_per_s": 2.85, "resistivity_times_mean_free_path_1e-16_ohm_m2": 11.2, "lowest_plasma_frequency_eV": 3.45, "highest_plasma_frequency_eV": 4.35, "resistivity_times_mean_free_path_along_best_axis_1e-16_ohm_m2": 9.26, "resistivity_times_mean_free_path_along_worst_axis_1e-16_ohm_m2": 13.4, "spin_polarisation_of_current_percent": 3}, "structure": {"cell": {"a": 4.722, "b": 5.37, "c": 7.079, "alpha": 77.77, "beta": 71.35, "gamma": 89.19}, "sites": [["Cr", "1a", 0, 0, 0], ["Ni", "2i", 0.1638, 0.4156, 0.3344], ["Ni", "2i", 0.3446, 0.8319, 0.6628], ["Pt", "1c", 0, 0.5, 0], ["Pt", "2i", 0.1685, 0.9151, 0.343], ["Pt", "2i", 0.3219, 0.3319, 0.6612], ["Pt", "2i", 0.4888, 0.7493, 0.9991]], "relaxed_in": "r²SCAN", "starting_structure": "a calculated one from the Alexandria database"}, "ground_state": {"method": "r²SCAN", "program": "dft", "energy_above_hull_meV_per_atom": 67, "magnetic_order": "ferrimagnetic"}, "notes_on_the_results": {"notes": ["The plasma frequency is 4.35 eV at 21° from the normal to the ac plane, 3.70 at 18° from [1−1−1] and 3.45 at 17° from [101], with a root mean square of 3.85.", "The resistivity times λ is 9.26 × 10⁻¹⁶ Ω m² at 16° from the normal to the ac plane, 11.8 at 10° from [10−1] and 13.4 at 23° from a, with a harmonic mean of 11.2.", "The mean plasma frequency is 2.76 eV for the majority spin and 2.68 eV for the minority spin, which add in squares. In these sums the two spins have 0.22 and 0.75 states per eV and atom, with root-mean-square velocities of 4.26 and 2.26 × 10⁵ m/s. With one relaxation time, the current's spin polarisation is 3%, in favour of the majority spin.", "A check of the slopes at some points suggests that the interpolation makes the plasma frequency about 3% too low."]}, "run_times": {"this_property": ["r²SCAN single point with band energies, 71 runs (12 atoms, 540 k-points, spin-polarised): from 63 s (bands at 369 k-points) to 4.7 min (bands at 365 k-points) on 16 vCPUs, summing to 2.9 h.", "BoltzTraP2, band interpolation and Boltzmann transport, 3 runs (12 atoms, 24 bands): from 6 s (242 irreducible k-points) to 20 s (1,924 irreducible k-points) on 4 vCPUs (AMD EPYC), summing to 34 s.", "BoltzTraP2, band interpolation and Boltzmann transport, 2 runs (12 atoms): 76 s (24 bands, 5,475 irreducible k-points) and 15 min (25 bands, 15,842 irreducible k-points) on 32 vCPUs.", "Together these used 55 vCPU-hours."]}}